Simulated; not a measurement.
{"formula": "Y3Ni8In", "space_group": "R3m", "property": "plasma frequency and Fermi velocity", "method": {"name": "r²SCAN", "program": "The DFT code and BoltzTraP2 26.3.1", "known_error": "In our tests on 28 metals, its plasma frequencies missed the measured ones by 13% in the median and were mostly too high, most of all in the magnets Fe and FeSn, at 1.7 and 2.6 times the measured."}, "notes": ["BoltzTraP2 interpolated the bands from 396 irreducible k-points. The sums over the Fermi surface are at 300 K, without spin–orbit coupling. The plasma frequency is Drude's, unscreened. All electrons are taken to have one mean free path λ, which isn't calculated. Correlations that make electrons heavier are left out."], "structure": {"cell": {"a": 4.987, "c": 24.52}, "sites": [["Y", "3a", 0, 0, 0], ["Y", "3a", 0, 0, 0.1272], ["Y", "3a", 0, 0, 0.5084], ["Ni", "3a", 0, 0, 0.3156], ["Ni", "3a", 0, 0, 0.8156], ["Ni", "9b", 0.1674, 0.8326, 0.3989], ["Ni", "9b", 0.1678, 0.8322, 0.8997], ["In", "3a", 0, 0, 0.631]], "relaxed_in": "r²SCAN", "starting_structure": "a calculated one from the Alexandria database"}, "values": {"plasma_frequency_eV": 2.48, "rms_fermi_velocity_1e5_m_per_s": 2.21, "resistivity_times_mean_free_path_1e-16_ohm_m2": 18.7, "lowest_plasma_frequency_eV": 2.19, "highest_plasma_frequency_eV": 2.61, "resistivity_times_mean_free_path_along_best_axis_1e-16_ohm_m2": 17.2, "resistivity_times_mean_free_path_along_worst_axis_1e-16_ohm_m2": 22.8}, "ground_state": {"method": "r²SCAN", "program": "dft", "energy_above_hull_meV_per_atom": 26, "magnetic_order": "none"}, "notes_on_the_results": {"notes": ["The plasma frequency is 2.61 eV in the ab plane and 2.19 along c, with a root mean square of 2.48. On their own k-mesh, these sums have 0.71 states per eV and atom at the Fermi level.", "The resistivity times λ is 17.2 × 10⁻¹⁶ Ω m² in the ab plane and 22.8 along c, with a harmonic mean of 18.7."]}, "run_times": {"this_property": ["r²SCAN single point with band energies (12 atoms, 256 k-points, bands at 58 k-points): 35 s on 4 vCPUs (Intel Xeon).", "r²SCAN single point with band energies, 4 runs (12 atoms, 256 k-points): from 16 s (bands at 132 k-points) to 36 s (bands at 320 k-points) on 16 vCPUs (AMD EPYC), summing to 2.0 min.", "BoltzTraP2, band interpolation and Boltzmann transport, 3 runs (12 atoms, 8 bands): from 5 s (58 irreducible k-points) to 6 s (396 irreducible k-points) on 4 vCPUs (AMD EPYC), summing to 16 s.", "Together these used 35 vCPU-minutes."]}}